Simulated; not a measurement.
{"formula": "Sr2Pd5Cu2Bi", "space_group": "P4/mbm", "property": "plasma frequency and Fermi velocity", "method": {"name": "r²SCAN", "program": "The DFT code and BoltzTraP2 26.3.1", "known_error": "In our tests on 28 metals, its plasma frequencies missed the measured ones by 13% in the median and were mostly too high, most of all in the magnets Fe and FeSn, at 1.7 and 2.6 times the measured."}, "notes": ["BoltzTraP2 interpolated the bands from 160 irreducible k-points. The sums over the Fermi surface are at 300 K, without spin–orbit coupling. The plasma frequency is Drude's, unscreened. All electrons are taken to have one mean free path λ, which isn't calculated. Correlations that make electrons heavier are left out."], "structure": {"cell": {"a": 9.877, "c": 3.857}, "sites": [["Sr", "4g", 0.176, 0.676, 0], ["Pd", "2c", 0, 0.5, 0.5], ["Pd", "8j", 0.0658, 0.217, 0.5], ["Cu", "4g", 0.379, 0.879, 0], ["Bi", "2a", 0, 0, 0]], "relaxed_in": "r²SCAN", "starting_structure": "a calculated one from the Alexandria database"}, "values": {"plasma_frequency_eV": 2.65, "rms_fermi_velocity_1e5_m_per_s": 5.09, "resistivity_times_mean_free_path_1e-16_ohm_m2": 37.6, "lowest_plasma_frequency_eV": 2.37, "highest_plasma_frequency_eV": 3.13, "resistivity_times_mean_free_path_along_best_axis_1e-16_ohm_m2": 29.2, "resistivity_times_mean_free_path_along_worst_axis_1e-16_ohm_m2": 44.0}, "ground_state": {"method": "r²SCAN", "program": "dft", "energy_above_hull_meV_per_atom": 18, "magnetic_order": "none"}, "notes_on_the_results": {"notes": ["The plasma frequency is 2.37 eV in the ab plane and 3.13 along c, with a root mean square of 2.65. On their own k-mesh, these sums have 0.19 states per eV and atom at the Fermi level.", "The resistivity times λ is 44.0 × 10⁻¹⁶ Ω m² in the ab plane and 29.2 along c, with a harmonic mean of 37.6."]}, "run_times": {"this_property": ["r²SCAN single point with band energies, 5 runs (20 atoms, 112 k-points): from 27 s (bands at 160 k-points) to 2.2 min (bands at 320 k-points) on 16 vCPUs, summing to 6.0 min.", "BoltzTraP2, band interpolation and Boltzmann transport, 3 runs (20 atoms, 6 bands): from 4 s (33 irreducible k-points) to 4 s (160 irreducible k-points) on 4 vCPUs (AMD EPYC), summing to 12 s.", "Together these used 97 vCPU-minutes."]}}